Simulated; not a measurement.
{"formula": "K3B6O10Cl", "space_group": "R3m", "property": "the gap in a hybrid that is tuned to an exact condition in this crystal", "method": {"name": "an optimally tuned hybrid, starting from the crystal as relaxed in r²SCAN", "program": "Our DFT code; Quantum ESPRESSO 7.5 and the patched development version 8.0dev_s227 for the tuning; Wannier90 4.0.3", "run_in": "an optimally tuned hybrid", "in_general": "It is a PBE-based variant of Wing et al.'s hybrid (arXiv:2012.03278). Exact exchange has a share 1/ε∞ at long range. At short range it is tuned until removing an electron from a valence Wannier function costs its level's depth. Elements beyond Ni bring spin–orbit coupling. On 16 simple solids' measured cells, ours missed measured gaps by 0.13 eV on average, 0.4 at worst, allowing for omitted zero-point motion. Quantum ESPRESSO gives the energies, Wannier90 the function, pydefect the images' term and our DFT code the bands. Our own scripts find the share and the function's level and spread, and take spin–orbit coupling and off-mesh edges from a simpler hybrid.", "caveats": ["With r²SCAN's permittivity in place of a hybrid's, this version's gaps lay 0.1 eV under the published method's on average in 16 solids, and 0.3 eV under at most."]}, "notes": ["The crystal as relaxed in r²SCAN was calculated, with no atom moved, in a hybrid based on PBE whose share of exact exchange changes smoothly with the distance between electrons, from one value to another, and is half-way at 1.3 Å. That distance, set by a range parameter of 0.2 per bohr, is held fixed. Quantum ESPRESSO and Wannier90 tuned the share, and our DFT code gave the bands.", "This is the gap of a rigid lattice. Zero-point motion narrows MgO's by 0.5 eV and LiF's by 1.2 (Miglio et al., arXiv:2011.12765; Engel et al., arXiv:2205.04265)."], "structure": {"cell": {"a": 10.073, "c": 8.86}, "sites": [["K", "9b", 0.1538, 0.8462, 0], ["B", "9b", 0.1506, 0.8494, 0.5538], ["B", "9b", 0.246, 0.754, 0.3354], ["O", "3a", 0, 0, 0.6601], ["O", "9b", 0.2228, 0.7772, 0.4925], ["O", "18c", 0.0994, 0.4319, 0.257], ["Cl", "3a", 0, 0, 0.2098]], "relaxed_in": "r²SCAN", "starting_structure": "a measured one from the Crystallography Open Database"}, "values": {"band_gap_by_the_optimally_tuned_hybrid_in_eV": 9.5, "excess_of_the_least_direct_gap_over_the_band_gap_by_the_optimally_tuned_hybrid_in_eV": 0, "tuned_share_of_exact_exchange_at_short_range_in_%": 51, "spread_of_the_Wannier_function_that_it's_tuned_on_in_Å²": 1.44}, "notes_on_the_results": {"notes": ["At long range the share is 41.5%, the inverse of the electronic permittivity, which by perturbation theory in r²SCAN is 2.41, the mean of the principal values 2.31, 2.46 and 2.46.", "The share at short range was tuned on a Wannier function of the topmost isolated valence bands (22 per formula unit). Of the functions nearest to Cl, which make up 94% of the levels near the valence top, it had the highest mean level in a first trial. Its centre is at Cl, and its spread is 1.44 Å².", "In exact theory, taking an electron out of the highest filled level costs just that level's depth. A solid's bands are too spread out to show whether a hybrid obeys this, so it is asked of the function. In a cell of 40 atoms, with 1.07 eV added for the hole's periodic images, taking the electron out cost 0.40 eV more than the depth at a share of 37%, and 0.03 eV more than the depth at a share of 50%. A straight line through those gives the tuned share, 51.0%. An error of a tenth in the images' term would move that by 3.7 points.", "Band gap in the tuned hybrid, without spin–orbit coupling: 9.50 eV, direct, at Γ."]}, "run_times": {"this_calculation": ["Our DFT code, r²SCAN DFPT permittivity and Born charges with their ground state (20 atoms, 54 k-points, 54-point k-mesh for the density and further k-points of its own for the field's response): 10 s on 16 vCPUs (AMD EPYC).", "pydefect, image-charge correction: 2 s on 4 vCPUs (Intel Xeon).", "Our DFT code, PBE-based global hybrid single point with band energies (20 atoms, 3×3×3 k-mesh, bands at 3 k-points): 36 s on 16 vCPUs (AMD EPYC).", "Our DFT code, range-separated hybrid single point (20 atoms, 3×3×3 k-mesh): 16 s on 16 vCPUs (AMD EPYC)."]}}